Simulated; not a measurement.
{"material": "amorphous SiO₂/largely crystalline HfO₂ with an oxide layer of 50% Ba and 50% In", "family": "dipole layers between amorphous silica and largely crystalline hafnia", "design": {"dopant": "In", "codopant": "Ba", "share": 50}, "added_cations_1e14_per_cm2": {"Ba": 3.63, "In": 3.63}, "method": "Learned potentials made this structure. NEP89 quenched the two films, and PET-MAD relaxed them, and then, with every mass set to 25 u, melted the middle of the stack at 5000 K, held it at 3200 K for 4.5 ps, cooled it to 1400 K in 9 ps and then to 100 K, and relaxed it. r²SCAN at 500 eV (PAW, Γ point, dipole correction) then relaxed it for up to 12 steps, towards 0.12 eV/Å. Atoms tagged 0 stayed where the potentials put them, and those tagged 2 moved as one body. The undoped stacks' and crystalline oxides' values were calculated beforehand in the DFT code, with the same PAW files. A threshold shift is the vacuum step of a blank, which is the same stack with a layer of HfO₂, less this stack's.", "check_against_measurements": "This method missed its check: for six elements, differences between mean shifts were 0.32 V off, where 0.25 was allowed and predicting no change gives 0.44. That supports a large change's direction, and not its size. The other quantities are unchecked. No measured shift was compared for Ba. No measured shift was compared for In.", "limits": "There is no silicon channel, gate metal or fixed charge, and the layer was put at the interface by hand. The potentials have no explicit long-range electrostatics. PET-MAD's energies favour large dipoles more than r²SCAN's do, so it probably exaggerates differences between layers. The slab's free faces can set its gap. The melt's height is fixed by an assumed volume for each oxide, which the added thickness mostly repeats.", "note": "This is one small glass. Its step scatters from glass to glass by 0.6 to 1.2 V, depending on the layer, so only the mean of many is a prediction. A state's shares are as the DFT code divides it among the atoms, and another division would give other shares.", "zero_of_the_shifts": "The blank only adds HfO₂ to HfO₂, which should shift nothing, yet its vacuum step lies 0.26 ± 0.05 V from that of the stack with no layer, for an unknown cause. So the zero of these shifts is unsure by about that much, and those from the blank were mostly more negative than the measured ones.", "threshold_shift_of_all_cells_V": {"mean": -0.942, "standard_error": 0.076, "cells": 127, "mean_from_the_stack_with_no_layer": -0.672}, "r2SCAN": {"vacuum_step_hafnia_less_silica_eV": -2.336, "slab_gap_eV": 2.9, "highest_filled_state_shares": {"Si": 0.04, "O": 0.93, "Hf": 0.0, "In": 0.0, "Ba": 0.02}, "lowest_empty_state_shares": {"Si": 0.03, "O": 0.58, "Hf": 0.05, "In": 0.31, "Ba": 0.04}, "threshold_shift_V": 0.72, "largest_force_left_eV_per_angstrom": 0.104, "dopants": {"Ba": {"effective_coordination_number": 5.27, "oxygen_bond_angstrom": 2.706, "share_of_its_oxygens_on_Si": 0.74, "share_of_its_oxygens_on_Hf": 0.42}, "In": {"effective_coordination_number": 3.81, "oxygen_bond_angstrom": 2.049, "share_of_its_oxygens_on_Si": 0.55, "share_of_its_oxygens_on_Hf": 0.18}}, "Si_O_Si_bridges": 39, "oxygens_on_one_Si": 18, "O_O_bonds": 0}, "structure_from_the_learned_potentials": {"cell_angstrom": [10.5, 10.5, 29.0], "elements": "Si O Si O O O O O O Si O O O O Si Si O Si O Si O O O O Si O Si Si O O Si O O Si Si Si O O O Si O Si O O O Si Si Si Si O O O O O O O O O O O Si Si O O Si O O Si O O O O Hf O O O O O O O O O O O Hf Hf Hf O Hf O O O O O Hf Hf O O Hf O Hf O O O Hf O O O O Hf Hf O O Hf O O O O Hf Hf O O Hf Hf O O Hf O O Hf O O O Hf Hf O O O Hf O Hf O Hf O O In O O Ba O O O Ba O Ba In In O O O In Ba", "tags": "111010101100101011100001100001100000100110101101111001101110001000011100111121222112111212221112212122221211222122212111211211122111122112212222111111111111111111", "positions_angstrom": [[2.553, 8.8, 11.33], [10.374, 1.133, 10.185], [2.296, 1.113, 16.485], [9.895, 1.526, 5.967], [1.355, 9.869, 11.225], [2.95, 8.216, 5.245], [9.326, 0.562, 18.217], [3.954, 6.67, 8.67], [3.353, 4.287, 11.728], [0.034, 0.21, 11.543], [7.539, 0.433, 5.199], [5.524, 9.154, 5.17], [6.147, 0.823, 18.077], [8.316, 4.594, 7.611], [7.698, 9.162, 12.106], [4.426, 3.384, 8.493], [8.149, 2.133, 12.446], [7.237, 4.461, 8.804], [2.074, 2.451, 10.245], [0.412, 2.685, 6.51], [1.203, 8.597, 7.156], [1.874, 0.763, 8.134], [1.94, 2.366, 6.094], [7.166, 5.842, 9.669], [6.353, 7.013, 10.418], [10.326, 4.081, 5.945], [7.068, 9.426, 5.64], [8.041, 10.284, 8.24], [0.317, 2.795, 8.139], [5.843, 8.159, 9.421], [9.54, 4.977, 15.75], [9.375, 7.399, 7.19], [2.1, 6.208, 6.739], [9.219, 7.242, 5.573], [4.06, 9.236, 5.9], [2.875, 1.327, 6.944], [0.406, 1.002, 12.922], [3.12, 4.274, 8.164], [8.546, 5.795, 5.248], [4.53, 5.328, 12.355], [6.522, 10.33, 12.023], [1.636, 7.568, 5.966], [7.47, 7.769, 11.312], [5.764, 4.244, 8.14], [7.651, 3.348, 9.876], [3.425, 2.774, 11.108], [8.265, 1.59, 6.076], [4.338, 8.222, 8.884], [0.668, 6.763, 10.358], [4.648, 2.805, 10.013], [7.611, 10.304, 9.75], [0.289, 7.352, 5.04], [3.415, 0.221, 5.901], [10.184, 5.938, 11.226], [3.448, 9.007, 9.983], [9.588, 9.929, 7.904], [5.076, 6.454, 11.26], [3.689, 1.735, 12.295], [9.192, 9.82, 11.863], [7.849, 1.303, 7.654], [10.303, 8.498, 7.954], [2.657, 5.803, 8.214], [1.445, 5.874, 9.24], [7.112, 9.356, 7.272], [8.732, 4.411, 6.067], [4.313, 8.902, 7.451], [8.168, 8.371, 5.039], [1.038, 1.762, 9.186], [3.38, 9.037, 12.714], [0.021, 8.019, 9.484], [4.19, 2.051, 7.59], [7.878, 3.098, 5.574], [7.711, 10.035, 18.309], [2.394, 0.901, 18.071], [7.645, 5.989, 20.349], [7.946, 3.143, 19.658], [0.728, 4.326, 23.96], [4.219, 1.302, 20.227], [4.23, 4.327, 23.96], [0.729, 9.576, 23.961], [9.481, 1.917, 21.951], [0.908, 1.783, 15.919], [0.677, 8.444, 19.598], [7.73, 9.574, 23.96], [8.738, 8.435, 15.191], [0.898, 4.966, 18.505], [6.073, 2.003, 19.784], [4.231, 9.575, 23.96], [5.885, 7.368, 19.881], [5.98, 9.892, 22.141], [5.978, 1.919, 21.951], [9.481, 9.892, 22.14], [7.721, 8.757, 16.84], [0.186, 8.724, 14.842], [7.635, 4.819, 18.608], [2.479, 8.425, 23.531], [4.226, 7.135, 23.898], [0.805, 5.981, 20.337], [9.481, 3.175, 23.533], [2.713, 3.796, 18.911], [4.23, 5.76, 22.43], [7.732, 4.326, 23.961], [7.732, 7.133, 23.901], [4.231, 1.885, 23.908], [2.477, 7.591, 19.886], [2.479, 4.644, 22.142], [9.489, 5.92, 18.566], [7.638, 0.67, 20.279], [9.481, 4.639, 22.138], [5.98, 3.175, 23.534], [9.481, 8.424, 23.532], [7.75, 8.462, 19.612], [0.73, 7.133, 23.905], [4.231, 0.513, 22.435], [2.474, 7.171, 21.947], [4.282, 6.006, 20.288], [0.731, 1.884, 23.906], [3.45, 2.14, 15.995], [9.55, 7.367, 19.91], [0.358, 0.235, 14.732], [2.482, 1.922, 21.953], [3.952, 5.156, 16.402], [9.522, 1.768, 19.776], [2.48, 3.177, 23.535], [9.802, 4.082, 14.458], [5.671, 3.613, 18.595], [2.333, 1.955, 19.72], [5.981, 4.642, 22.143], [5.981, 7.168, 21.949], [4.186, 5.056, 18.276], [5.713, 0.34, 14.726], [6.713, 2.862, 15.442], [0.324, 3.149, 19.176], [7.731, 0.51, 22.433], [0.729, 5.762, 22.431], [8.914, 0.152, 15.092], [2.278, 10.223, 15.62], [7.73, 1.883, 23.903], [0.731, 0.512, 22.434], [8.386, 4.448, 16.811], [7.732, 5.759, 22.431], [9.483, 7.168, 21.949], [5.98, 8.425, 23.531], [2.481, 9.896, 22.144], [8.903, 6.433, 15.276], [7.529, 1.442, 14.213], [1.868, 7.351, 11.341], [7.606, 8.607, 13.634], [8.442, 4.698, 12.238], [3.781, 5.984, 13.626], [0.523, 5.127, 16.507], [4.271, 8.51, 19.62], [1.966, 3.806, 14.336], [2.45, 6.408, 18.286], [6.137, 5.337, 15.17], [4.662, 0.08, 13.009], [7.333, 1.542, 10.711], [5.84, 4.527, 12.804], [6.055, 6.192, 18.226], [0.753, 0.833, 20.377], [5.374, 1.665, 16.321], [2.544, 7.571, 15.134]]}, "structure_after_r2SCAN": {"cell_angstrom": [10.5, 10.5, 29.0], "elements": "Si O Si O O O O O O Si O O O O Si Si O Si O Si O O O O Si O Si Si O O Si O O Si Si Si O O O Si O Si O O O Si Si Si Si O O O O O O O O O O O Si Si O O Si O O Si O O O O Hf O O O O O O O O O O O Hf Hf Hf O Hf O O O O O Hf Hf O O Hf O Hf O O O Hf O O O O Hf Hf O O Hf O O O O Hf Hf O O Hf Hf O O Hf O O Hf O O O Hf Hf O O O Hf O Hf O Hf O O In O O Ba O O O Ba O Ba In In O O O In Ba", "tags": "111010101100101011100001100001100000100110101101111001101110001000011100111121222112111212221112212122221211222122212111211211122111122112212222111111111111111111", "positions_angstrom": [[2.644, 8.866, 11.311], [10.373, 1.158, 10.192], [2.343, 1.615, 16.491], [9.895, 1.526, 5.967], [1.429, 9.912, 11.149], [2.95, 8.216, 5.245], [9.324, 1.226, 18.301], [3.954, 6.67, 8.67], [3.347, 4.357, 11.728], [0.118, 0.23, 11.541], [7.539, 0.433, 5.199], [5.524, 9.154, 5.17], [6.13, 1.384, 18.154], [8.316, 4.594, 7.611], [7.771, 9.22, 12.17], [4.426, 3.384, 8.493], [8.345, 2.258, 12.452], [7.236, 4.476, 8.806], [2.06, 2.488, 10.257], [0.412, 2.685, 6.51], [1.203, 8.597, 7.156], [1.874, 0.763, 8.134], [1.94, 2.366, 6.094], [7.195, 5.853, 9.706], [6.386, 7.045, 10.443], [10.326, 4.081, 5.945], [7.068, 9.426, 5.64], [8.041, 10.284, 8.24], [0.317, 2.795, 8.139], [5.902, 8.134, 9.381], [9.506, 5.372, 15.913], [9.375, 7.399, 7.19], [2.1, 6.208, 6.739], [9.219, 7.242, 5.573], [4.06, 9.236, 5.9], [2.875, 1.327, 6.944], [0.537, 1.04, 12.891], [3.12, 4.274, 8.164], [8.546, 5.795, 5.248], [4.517, 5.395, 12.378], [6.651, 10.438, 12.076], [1.636, 7.568, 5.966], [7.457, 7.823, 11.393], [5.764, 4.244, 8.14], [7.668, 3.382, 9.889], [3.418, 2.837, 11.108], [8.265, 1.59, 6.076], [4.385, 8.212, 8.873], [0.737, 6.804, 10.382], [4.626, 2.857, 10.019], [7.628, 10.292, 9.755], [0.289, 7.352, 5.04], [3.415, 0.221, 5.901], [10.317, 5.997, 11.35], [3.566, 9.054, 9.988], [9.588, 9.929, 7.904], [5.097, 6.501, 11.278], [3.686, 1.81, 12.304], [9.269, 9.854, 11.86], [7.849, 1.303, 7.654], [10.303, 8.498, 7.954], [2.657, 5.803, 8.214], [1.46, 5.879, 9.261], [7.112, 9.356, 7.272], [8.732, 4.411, 6.067], [4.313, 8.902, 7.451], [8.168, 8.371, 5.039], [1.052, 1.779, 9.183], [3.447, 9.153, 12.704], [0.031, 8.016, 9.49], [4.19, 2.051, 7.59], [7.878, 3.098, 5.574], [7.74, 10.661, 18.395], [2.37, 1.548, 18.1], [7.664, 6.637, 20.45], [7.931, 3.774, 19.817], [0.722, 5.011, 24.051], [4.208, 1.925, 20.32], [4.223, 5.011, 24.051], [0.723, 10.26, 24.052], [9.475, 2.602, 22.042], [0.96, 2.182, 15.819], [0.677, 9.059, 19.651], [7.723, 10.259, 24.051], [8.808, 8.813, 15.338], [0.907, 5.56, 18.601], [6.062, 2.603, 19.841], [4.224, 10.26, 24.051], [5.899, 8.024, 19.965], [5.974, 10.577, 22.232], [5.972, 2.604, 22.042], [9.474, 10.576, 22.231], [7.813, 9.361, 16.957], [0.287, 9.013, 15.059], [7.629, 5.42, 18.734], [2.472, 9.109, 23.622], [4.22, 7.819, 23.989], [0.799, 6.62, 20.431], [9.474, 3.86, 23.624], [2.733, 4.411, 18.978], [4.224, 6.444, 22.521], [7.726, 5.01, 24.052], [7.726, 7.818, 23.992], [4.225, 2.57, 23.998], [2.477, 8.21, 19.952], [2.473, 5.329, 22.233], [9.493, 6.525, 18.639], [7.637, 1.3, 20.368], [9.474, 5.324, 22.229], [5.974, 3.859, 23.625], [9.474, 9.109, 23.623], [7.757, 9.101, 19.712], [0.724, 7.818, 23.996], [4.225, 1.198, 22.526], [2.468, 7.855, 22.038], [4.264, 6.665, 20.379], [0.724, 2.569, 23.997], [3.502, 2.647, 15.992], [9.553, 7.98, 19.981], [0.488, 0.496, 14.77], [2.475, 2.607, 22.043], [4.073, 5.894, 16.511], [9.517, 2.408, 19.87], [2.474, 3.861, 23.626], [9.686, 4.545, 14.561], [5.684, 4.248, 18.722], [2.322, 2.567, 19.767], [5.975, 5.327, 22.233], [5.974, 7.853, 22.04], [4.211, 5.694, 18.386], [5.751, 0.574, 14.706], [6.815, 3.072, 15.468], [0.353, 3.773, 19.32], [7.725, 1.194, 22.524], [0.723, 6.446, 22.522], [9.037, 0.46, 15.056], [2.413, 10.657, 15.745], [7.724, 2.568, 23.994], [0.725, 1.197, 22.525], [8.394, 4.812, 17.007], [7.726, 6.444, 22.522], [9.477, 7.852, 22.04], [5.974, 9.11, 23.621], [2.475, 10.581, 22.234], [8.852, 6.84, 15.572], [7.581, 1.668, 14.198], [1.966, 7.416, 11.31], [7.724, 8.737, 13.719], [8.417, 4.832, 12.189], [3.75, 6.072, 13.629], [0.512, 5.507, 16.617], [4.267, 9.129, 19.646], [1.781, 4.187, 14.179], [2.44, 7.007, 18.36], [6.186, 5.527, 15.18], [4.752, 0.206, 12.956], [7.667, 1.546, 10.706], [5.819, 4.598, 12.867], [6.076, 6.818, 18.355], [0.746, 1.466, 20.469], [5.369, 1.928, 16.252], [2.731, 7.883, 15.241]]}, "run_times": ["melt and quench of 2 cells with the learned potential PET-MAD, 64 runs (162 atoms): 2,210 to 11,181 s each on 4 vCPUs (AMD EPYC, Intel Xeon).", "r²SCAN relaxation, 127 runs (162 atoms): 112 to 1,257 s each on 16 vCPUs (AMD EPYC, Intel Xeon).", "HSE06 single point, 4 runs (162 atoms): 539 to 985 s each on 16 vCPUs (AMD EPYC, Intel Xeon)."]}